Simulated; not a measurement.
{"material": "amorphous SiO₂/largely crystalline HfO₂ with an oxide layer of 75% Tc and 25% Nb", "family": "dipole layers between amorphous silica and largely crystalline hafnia", "design": {"dopant": "Nb", "codopant": "Tc", "share": 75}, "added_cations_1e14_per_cm2": {"Nb": 1.81, "Tc": 5.44}, "method": "Learned potentials made this structure. NEP89 quenched the two films, and PET-MAD relaxed them, and then, with every mass set to 25 u, melted the middle of the stack at 5000 K, held it at 3200 K for 4.5 ps, cooled it to 1400 K in 9 ps and then to 100 K, and relaxed it. r²SCAN at 500 eV (PAW, Γ point, dipole correction) then relaxed it for up to 12 steps, towards 0.12 eV/Å. Atoms tagged 0 stayed where the potentials put them, and those tagged 2 moved as one body. The undoped stacks' and crystalline oxides' values were calculated beforehand in the DFT code, with the same PAW files. A threshold shift is the vacuum step of a blank, which is the same stack with a layer of HfO₂, less this stack's. In trials with Tc alone, no chain of bonds joined the silica to the hafnia in 8 of 11 cells. The shift of such a cell is that of two separate faces with the oxide between them, and not of a bonded gate stack.", "check_against_measurements": "This method missed its check: for six elements, differences between mean shifts were 0.32 V off, where 0.25 was allowed and predicting no change gives 0.44. That supports a large change's direction, and not its size. The other quantities are unchecked. No measured shift was compared for Nb. No measured shift was compared for Tc.", "limits": "There is no silicon channel, gate metal or fixed charge, and the layer was put at the interface by hand. The potentials have no explicit long-range electrostatics. PET-MAD's energies favour large dipoles more than r²SCAN's do, so it probably exaggerates differences between layers. The slab's free faces can set its gap. The melt's height is fixed by an assumed volume for each oxide, which the added thickness mostly repeats.", "note": "This is one small glass. Its step scatters from glass to glass by 0.6 to 1.2 V, depending on the layer, so only the mean of many is a prediction. A state's shares are as the DFT code divides it among the atoms, and another division would give other shares.", "zero_of_the_shifts": "The blank only adds HfO₂ to HfO₂, which should shift nothing, yet its vacuum step lies 0.26 ± 0.05 V from that of the stack with no layer, for an unknown cause. So the zero of these shifts is unsure by about that much, and those from the blank were mostly more negative than the measured ones.", "r2SCAN": {"vacuum_step_hafnia_less_silica_eV": -1.038, "slab_gap_eV": 0.339, "highest_filled_state_shares": {"Si": 0.0, "O": 0.96, "Hf": 0.03, "Tc": 0.0, "Nb": 0.0}, "lowest_empty_state_shares": {"Si": 0.0, "O": 0.52, "Hf": 0.02, "Tc": 0.45, "Nb": 0.0}, "threshold_shift_V": -1.054, "largest_force_left_eV_per_angstrom": 0.312, "dopants": {"Nb": {"effective_coordination_number": 4.56, "oxygen_bond_angstrom": 1.918, "share_of_its_oxygens_on_Si": 0.0, "share_of_its_oxygens_on_Hf": 0.8}, "Tc": {"effective_coordination_number": 4.07, "oxygen_bond_angstrom": 1.739, "share_of_its_oxygens_on_Si": 0.0, "share_of_its_oxygens_on_Hf": 0.54}}, "Si_O_Si_bridges": 48, "oxygens_on_one_Si": 0, "O_O_bonds": 0}, "structure_from_the_learned_potentials": {"cell_angstrom": [10.5, 10.5, 32.0], "elements": "Si O Si Si Si O O O O Si O O Si O O O O O Si O O Si O O Si Si O Si O Si O O O O Si O O Si O Si O O O Si Si O Si Si Si O Si O O O Si O O O O O O O O Si O O O O O Si O O O Hf Hf Hf Hf Hf Hf O Hf O Hf O O O O O Hf Hf O O O O Hf O O O Hf O O O O O Hf O O O O Hf Hf Hf Hf O O O O O O O O Hf O Hf O O O Hf O O O O Hf O O O O Hf O Hf O O Hf O O O O O O Tc O O O O Tc Tc O O O O O O O O O O Tc O O Tc Nb O Tc O Nb O O O", "tags": "1111011000111011111000110010011000100100011110010011110001100100001101111212212111112121222112222111121212112122121122111121122111221122222212221111111111111111111111111111111111", "positions_angstrom": [[9.331, 8.674, 11.897], [8.836, 10.195, 11.987], [6.603, 7.668, 12.021], [2.282, 7.265, 9.602], [8.864, 7.868, 6.49], [10.158, 2.053, 11.97], [1.661, 5.984, 10.395], [5.533, 2.681, 6.827], [7.373, 4.471, 6.187], [2.384, 2.802, 9.043], [3.049, 9.466, 12.858], [9.299, 3.958, 10.477], [5.089, 4.935, 11.843], [10.433, 10.126, 8.718], [4.47, 10.031, 10.624], [8.744, 1.241, 9.908], [9.363, 8.092, 10.36], [3.237, 1.687, 9.825], [8.066, 7.478, 9.565], [9.747, 3.645, 5.538], [7.304, 3.575, 8.631], [9.928, 2.061, 5.919], [5.956, 6.208, 12.367], [0.34, 8.756, 12.493], [4.35, 5.27, 8.947], [6.373, 3.944, 7.338], [2.305, 8.431, 10.706], [0.784, 9.171, 7.706], [3.167, 4.187, 8.828], [2.005, 5.551, 11.942], [0.884, 4.401, 12.216], [6.188, 0.344, 5.809], [8.029, 0.079, 7.654], [1.421, 7.861, 8.392], [0.139, 3.386, 11.181], [2.064, 2.247, 7.58], [4.922, 0.519, 8.161], [5.96, 2.022, 11.995], [10.311, 8.581, 6.569], [8.949, 4.845, 6.32], [3.718, 6.763, 9.027], [2.006, 6.895, 12.856], [8.138, 7.794, 12.617], [8.529, 4.507, 9.187], [4.614, 0.853, 9.713], [1.906, 10.106, 7.023], [2.13, 1.106, 6.446], [8.827, 1.222, 11.534], [5.07, 1.144, 6.661], [5.334, 5.141, 7.679], [4.517, 9.917, 12.259], [5.6, 8.774, 12.627], [5.744, 1.796, 10.392], [7.936, 5.892, 9.719], [7.746, 10.481, 6.048], [3.649, 1.097, 5.863], [9.071, 6.394, 5.815], [5.241, 4.936, 10.239], [5.593, 3.529, 12.45], [9.815, 1.931, 7.548], [0.899, 1.515, 5.448], [5.046, 0.89, 12.761], [9.45, 4.824, 7.877], [9.256, 0.728, 8.486], [8.181, 7.773, 7.975], [7.981, 8.925, 5.608], [3.495, 4.97, 12.144], [7.544, 1.875, 12.247], [8.751, 1.072, 5.331], [1.92, 8.427, 12.287], [6.759, 7.985, 10.404], [1.085, 3.024, 9.935], [8.741, 2.565, 17.889], [7.061, 9.106, 26.24], [2.646, 2.573, 21.477], [8.811, 6.522, 25.141], [5.308, 1.271, 25.138], [10.351, 2.276, 22.209], [5.309, 6.52, 25.142], [0.928, 2.216, 20.455], [8.4, 10.291, 21.236], [5.783, 2.77, 20.057], [5.45, 8.177, 18.354], [10.158, 0.424, 17.002], [1.808, 10.401, 26.609], [0.679, 6.798, 20.755], [0.064, 5.114, 24.662], [6.83, 7.42, 19.669], [0.06, 9.109, 26.241], [1.809, 6.521, 25.145], [0.056, 10.363, 24.657], [9.918, 10.22, 19.727], [9.007, 8.327, 20.909], [3.558, 10.358, 24.654], [0.06, 3.857, 26.243], [7.061, 2.384, 24.85], [1.807, 2.707, 26.666], [6.996, 8.805, 22.145], [7.897, 6.312, 18.21], [3.746, 1.09, 20.547], [1.69, 1.502, 22.882], [8.811, 7.958, 26.668], [7.12, 3.562, 15.614], [5.309, 10.399, 26.611], [5.236, 9.598, 21.954], [0.061, 7.639, 24.85], [5.088, 0.907, 22.939], [7.769, 0.962, 15.779], [8.808, 10.4, 26.615], [3.828, 5.399, 22.45], [8.811, 1.271, 25.14], [3.56, 9.107, 26.239], [0.044, 5.551, 22.378], [1.809, 7.961, 26.669], [9.542, 7.482, 18.314], [8.903, 1.965, 20.4], [7.062, 10.357, 24.655], [3.559, 7.633, 24.853], [6.528, 0.513, 20.994], [9.343, 3.972, 22.007], [7.132, 2.877, 22.346], [7.296, 6.822, 21.613], [0.059, 2.391, 24.848], [7.807, 3.862, 20.364], [6.193, 5.103, 21.03], [7.06, 7.634, 24.851], [8.806, 5.149, 26.612], [4.901, 4.767, 19.256], [8.638, 5.64, 20.221], [1.175, 8.7, 17.872], [5.31, 2.707, 26.665], [3.556, 5.106, 24.659], [10.347, 1.544, 18.825], [9.054, 0.828, 22.785], [7.057, 5.108, 24.657], [3.559, 2.384, 24.851], [5.308, 5.148, 26.615], [3.558, 3.855, 26.242], [8.811, 2.708, 26.668], [1.807, 1.273, 25.137], [3.327, 6.916, 21.149], [5.31, 7.958, 26.665], [7.06, 3.855, 26.24], [1.809, 5.15, 26.622], [6.665, 7.244, 17.079], [6.894, 4.538, 18.576], [1.825, 0.828, 18.48], [8.818, 6.462, 22.936], [4.697, 9.121, 20.15], [2.305, 3.516, 16.88], [5.335, 1.633, 16.881], [3.725, 3.663, 17.924], [5.584, 9.817, 15.381], [1.882, 9.092, 20.212], [0.558, 9.517, 16.438], [2.107, 8.082, 21.844], [1.396, 3.996, 22.344], [5.343, 6.611, 22.905], [10.033, 8.51, 15.578], [2.106, 4.943, 16.028], [4.48, 3.288, 22.47], [0.68, 8.619, 22.583], [3.966, 9.565, 17.775], [9.763, 3.005, 15.206], [9.014, 5.123, 16.796], [1.83, 9.952, 15.444], [5.753, 2.145, 21.736], [0.838, 3.226, 17.814], [6.735, 9.918, 17.976], [8.623, 3.477, 16.335], [10.436, 8.238, 19.677], [1.96, 6.424, 23.034], [6.346, 0.333, 16.488], [4.414, 6.472, 18.555], [3.12, 10.278, 19.222], [3.445, 4.355, 20.616], [2.554, 2.285, 15.78], [3.281, 9.19, 22.52]]}, "structure_after_r2SCAN": {"cell_angstrom": [10.5, 10.5, 32.0], "elements": "Si O Si Si Si O O O O Si O O Si O O O O O Si O O Si O O Si Si O Si O Si O O O O Si O O Si O Si O O O Si Si O Si Si Si O Si O O O Si O O O O O O O O Si O O O O O Si O O O Hf Hf Hf Hf Hf Hf O Hf O Hf O O O O O Hf Hf O O O O Hf O O O Hf O O O O O Hf O O O O Hf Hf Hf Hf O O O O O O O O Hf O Hf O O O Hf O O O O Hf O O O O Hf O Hf O O Hf O O O O O O Tc O O O O Tc Tc O O O O O O O O O O Tc O O Tc Nb O Tc O Nb O O O", "tags": "1111011000111011111000110010011000100100011110010011110001100100001101111212212111112121222112222111121212112122121122111121122111221122222212221111111111111111111111111111111111", "positions_angstrom": [[9.322, 8.669, 11.887], [8.842, 10.194, 12.003], [6.591, 7.673, 12.008], [2.282, 7.262, 9.596], [8.864, 7.868, 6.49], [10.146, 2.056, 11.975], [1.65, 5.989, 10.393], [5.533, 2.681, 6.827], [7.373, 4.471, 6.187], [2.384, 2.802, 9.043], [3.041, 9.465, 12.861], [9.3, 3.959, 10.472], [5.08, 4.939, 11.836], [10.433, 10.126, 8.718], [4.465, 10.032, 10.622], [8.739, 1.236, 9.91], [9.348, 8.099, 10.351], [3.234, 1.686, 9.828], [8.056, 7.476, 9.558], [9.747, 3.645, 5.538], [7.304, 3.575, 8.631], [9.928, 2.061, 5.919], [5.932, 6.22, 12.366], [0.332, 8.731, 12.479], [4.35, 5.27, 8.947], [6.373, 3.944, 7.338], [2.32, 8.42, 10.71], [0.784, 9.171, 7.706], [3.167, 4.187, 8.828], [1.996, 5.549, 11.934], [0.876, 4.402, 12.216], [6.188, 0.344, 5.809], [8.029, 0.079, 7.654], [1.421, 7.861, 8.392], [0.134, 3.383, 11.177], [2.064, 2.247, 7.58], [4.922, 0.519, 8.161], [5.952, 2.024, 11.984], [10.311, 8.581, 6.569], [8.949, 4.845, 6.32], [3.718, 6.763, 9.027], [2.004, 6.891, 12.855], [8.125, 7.789, 12.601], [8.526, 4.51, 9.182], [4.608, 0.854, 9.708], [1.906, 10.106, 7.023], [2.13, 1.106, 6.446], [8.822, 1.218, 11.532], [5.07, 1.144, 6.661], [5.334, 5.141, 7.679], [4.507, 9.922, 12.252], [5.605, 8.792, 12.625], [5.74, 1.796, 10.388], [7.934, 5.892, 9.727], [7.746, 10.481, 6.048], [3.649, 1.097, 5.863], [9.071, 6.394, 5.815], [5.242, 4.94, 10.238], [5.596, 3.534, 12.442], [9.815, 1.931, 7.548], [0.899, 1.515, 5.448], [5.031, 0.899, 12.758], [9.45, 4.824, 7.877], [9.256, 0.728, 8.486], [8.181, 7.773, 7.975], [7.981, 8.925, 5.608], [3.486, 4.966, 12.136], [7.533, 1.862, 12.251], [8.751, 1.072, 5.331], [1.918, 8.421, 12.282], [6.744, 7.986, 10.393], [1.087, 3.018, 9.942], [8.056, 2.664, 18.094], [6.199, 8.696, 25.976], [1.797, 2.249, 21.21], [7.949, 6.112, 24.877], [4.446, 0.86, 24.875], [9.479, 1.81, 22.044], [4.447, 6.109, 24.878], [0.083, 1.962, 20.265], [7.57, 9.928, 20.94], [5.106, 2.347, 19.788], [4.552, 7.766, 18.201], [9.35, 0.262, 16.783], [0.946, 9.99, 26.346], [-0.116, 6.517, 20.479], [-0.798, 4.703, 24.398], [5.956, 7.005, 19.487], [-0.802, 8.698, 25.977], [0.947, 6.11, 24.882], [-0.806, 9.952, 24.393], [9.148, 9.899, 19.467], [8.178, 7.99, 20.608], [2.696, 9.947, 24.391], [-0.802, 3.446, 25.979], [6.199, 1.973, 24.587], [0.945, 2.296, 26.402], [6.096, 8.377, 21.869], [7.086, 6.069, 17.997], [2.957, 0.793, 20.327], [0.844, 1.188, 22.626], [7.949, 7.547, 26.404], [6.143, 3.456, 15.502], [4.447, 9.988, 26.347], [4.418, 9.297, 21.743], [-0.801, 7.228, 24.587], [4.343, 0.62, 22.71], [6.82, 1.189, 16.393], [7.946, 9.989, 26.351], [2.792, 5.047, 22.211], [7.949, 0.86, 24.876], [2.698, 8.696, 25.975], [-0.784, 5.236, 22.053], [0.947, 7.55, 26.405], [8.717, 7.246, 17.993], [8.104, 1.465, 20.262], [6.2, 9.946, 24.391], [2.697, 7.222, 24.589], [5.687, 0.163, 20.81], [8.671, 3.57, 21.671], [6.413, 2.524, 22.077], [6.39, 6.366, 21.422], [-0.803, 1.98, 24.584], [7.155, 3.462, 19.957], [5.519, 4.638, 20.689], [6.198, 7.223, 24.588], [7.944, 4.738, 26.348], [4.158, 4.419, 18.988], [7.907, 5.284, 19.928], [0.356, 8.476, 17.575], [4.448, 2.296, 26.401], [2.694, 4.695, 24.395], [9.559, 1.281, 18.633], [8.185, 0.381, 22.56], [6.195, 4.697, 24.393], [2.697, 1.973, 24.588], [4.446, 4.738, 26.351], [2.696, 3.445, 25.978], [7.949, 2.297, 26.404], [0.945, 0.862, 24.873], [2.512, 6.656, 20.998], [4.448, 7.547, 26.402], [6.198, 3.444, 25.976], [0.947, 4.739, 26.358], [5.806, 6.989, 16.891], [6.083, 4.242, 18.206], [1.031, 0.526, 18.294], [7.992, 6.064, 22.65], [3.846, 8.807, 19.956], [1.49, 3.354, 16.604], [4.169, 1.163, 17.295], [2.951, 3.465, 17.595], [5.021, 9.826, 15.382], [1.065, 8.769, 19.946], [-0.215, 9.376, 16.178], [1.258, 7.83, 21.614], [0.838, 3.842, 22.113], [4.494, 6.08, 22.622], [9.282, 8.415, 15.243], [1.188, 4.831, 15.873], [3.722, 2.937, 22.196], [-0.209, 8.344, 22.301], [3.145, 9.165, 17.542], [8.705, 2.655, 15.207], [8.173, 4.896, 16.565], [1.086, 9.84, 15.236], [4.983, 1.876, 21.499], [0.122, 2.933, 17.617], [5.926, 9.582, 18.046], [7.602, 3.262, 16.296], [9.612, 7.946, 19.391], [1.031, 6.22, 22.781], [5.454, 0.188, 16.754], [3.506, 6.12, 18.424], [2.345, 9.976, 18.976], [2.735, 4.0, 20.379], [1.707, 2.204, 15.414], [2.354, 9.015, 22.24]]}, "run_times": ["melt and quench of 2 cells with the learned potential PET-MAD, 64 runs (178 atoms): 2,289 to 5,426 s each on 4 vCPUs (AMD EPYC, Intel Xeon).", "r²SCAN relaxation, 127 runs (178 atoms): 216 to 880 s each on 16 vCPUs (AMD EPYC, Intel Xeon).", "HSE06 single point, 4 runs (178 atoms): 954 to 1,669 s each on 16 vCPUs (AMD EPYC, Intel Xeon)."]}